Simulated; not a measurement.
{"material": "amorphous La₀.₈Al₀.₂O₀.₉₁N₀.₃₉ on monolayer WS₂", "family": "amorphous insulators on monolayer channels", "design": {"channel": "WS2", "host": "La", "guest": "Al", "share": 0.2, "nitrogen": 0.3}, "what": "one periodic stack of amorphous La₀.₈Al₀.₂O₀.₉₁N₀.₃₉ and monolayer WS₂, with two interfaces", "formula": "Al9La36W12H8N19O43S24", "method": "A stack is periodic, with one perfect trigonal prismatic sheet of 12 formula units between the two faces of a film of the insulator. The film was melted and quenched alone by the learned potential PET-MAD, with every mass set to 25 u, and four hydrogens on each face, which extra anions balance (two H₂O in an oxide). Restraints kept it within 21 Å, the anions apart, and each hydrogen on an anion near its face. That potential, with D3's dispersion, laid the sheet on the film and set the stack's height. Then r²SCAN+rVV10 relaxed its atoms for up to about eight steps at Γ, and r²SCAN at one other k-point lined up the sheet and the film's middle by the potentials at their atoms. The insulator's edges are medians over 6 cells of the glass alone, which PET-MAD quenched and r²SCAN relaxed. They are from PBE0 with 1/ε∞ of exact exchange, in one snapshot of PET-MAD's zero-point and 300 K vibrations. The sheet is cut from the 2H crystal, as r²SCAN+rVV10 relaxes that. Its edges are the free sheet's in HSE06, each moved as spin–orbit coupling moves r²SCAN's. The code is our DFT code, but for the crystal, the spin–orbit shifts and the glass's ε∞, which are VASP's.", "check_against_measurements": {"summary": "This method failed its check, against 20 barriers for holes by photoemission on MoS₂ and WS₂ of one or more layers. A change of insulator was 1.31 eV off (root mean square), where 0.5 was allowed and predicting no change gives 1.28. The values were 1.0 eV off, and the worst, one each of TiO₂ and ZnO, 2.5 eV. Three changes of channel on silica were 0.95 eV off, against 0.57. Six conduction edges by internal photoemission were from 0.4 eV too low to 1.4 eV too high. These figures are from before hydrogen was tethered to the anions in the melt. The channel's gap, which the barrier for electrons subtracts, is unchecked, as are the density, the permittivity and the bonds.", "properties": {}}, "caveats": ["The barriers rest on the dipoles of the film's faces, which the potential and the assumed amount of hydrogen set, and the standard errors leave that out. The potential feels no long-range field, and nothing keeps a film unpolarised. So a stack's barriers are for the film's middle, between faces whose own can differ by 2 eV. An insulator that is grown on a sheet may meet it quite differently, and its screening of the sheet's gap isn't included.", "A stack has a gap if r²SCAN gives it over 0.3 eV at its one k-point. The others are averaged in, and the mean is unsound if they are the majority.", "By our own rule, a cell is partly crystallised if its cations' strongest Bragg peak is over half a perfect crystal's. Glassy ones have 0.15 to 0.4 of it, and some lie between.", "The hybrid's gaps of these glasses can miss those of real films by about 2 eV either way. Silica's is 9.9 eV against a measured 8.9 (Afanas'ev and Stesmans, 2000).", "The quick quench leaves defects in some films, such as molecules of water, or silicon with under four anions."], "this_stack": {"electron_barrier_ev": null, "hole_barrier_ev": null, "r2scan_gap_at_one_k_point_ev": 0.101}, "mean_of_all_stacks": {"electron_barrier_ev": null, "hole_barrier_ev": null, "percent_with_a_gap": 6.25}, "partly_crystallised": false, "strongest_bragg_peak_of_the_cations": 0.348, "closest_pair_across_without_hydrogen": {"atoms": "S–N", "angstrom": 2.98}, "hydrogens_on_no_anion": 0, "oxygens_with_two_or_more_hydrogens": 0, "quench_ps": 15.9, "structure_from_learned_potential": {"lattice_angstrom": [[10.97, 0.0, 0.0], [-5.485, 9.5, 0.0], [0.0, 0.0, 25.329]], "sites_fractional": [["W", 0.1785, 0.6633, 0.0595], ["S", 0.8456, 0.3312, 0.9964], ["S", 0.8451, 0.3294, 0.1206], ["W", 0.3471, 0.9976, 0.0593], ["S", 0.0115, 0.6611, 0.9982], ["S", 0.0123, 0.6651, 0.121], ["W", 0.1817, 0.1662, 0.0584], ["S", 0.8477, 0.8322, 0.9962], ["S", 0.8472, 0.8327, 0.1189], ["W", 0.3466, 0.4972, 0.0577], ["S", 0.0149, 0.1656, 0.9967], ["S", 0.0135, 0.1646, 0.1195], ["W", 0.5122, 0.8305, 0.0581], ["S", 0.1794, 0.4978, 0.9964], ["S", 0.1784, 0.4953, 0.1193], ["W", 0.5128, 0.3313, 0.0581], ["S", 0.1818, 0.0, 0.9976], ["S", 0.1801, 0.9982, 0.1201], ["W", 0.6798, 0.6645, 0.0576], ["S", 0.3469, 0.3313, 0.9954], ["S", 0.3476, 0.3325, 0.1201], ["W", 0.8465, 0.9986, 0.0577], ["S", 0.513, 0.6647, 0.9957], ["S", 0.5138, 0.6644, 0.1193], ["W", 0.6798, 0.1643, 0.0577], ["S", 0.3426, 0.8287, 0.9981], ["S", 0.3473, 0.8308, 0.1212], ["W", 0.8449, 0.4967, 0.0594], ["S", 0.5116, 0.1633, 0.9962], ["S", 0.515, 0.1655, 0.1197], ["W", 0.0137, 0.8312, 0.0584], ["S", 0.6794, 0.4966, 0.9964], ["S", 0.6781, 0.4986, 0.1204], ["W", 0.0121, 0.3308, 0.0581], ["S", 0.6788, 0.9973, 0.996], ["S", 0.6785, 0.9971, 0.1194], ["O", 0.5454, 0.5853, 0.7722], ["O", 0.7012, 0.2318, 0.4297], ["La", 0.541, 0.6778, 0.6134], ["O", 0.6851, 0.257, 0.6842], ["O", 0.0336, 0.3348, 0.2715], ["O", 0.3002, 0.089, 0.3306], ["La", 0.0892, 0.3071, 0.8696], ["O", 0.8365, 0.0662, 0.2311], ["La", 0.4895, 0.5966, 0.3995], ["La", 0.5337, 0.5662, 0.8648], ["La", 0.2849, 0.9853, 0.6191], ["La", 0.0106, 0.6875, 0.7373], ["N", 0.1067, 0.719, 0.4813], ["O", 0.5014, 0.1709, 0.5867], ["La", 0.1752, 0.9266, 0.4357], ["La", 0.2953, 0.5236, 0.7526], ["La", 0.9249, 0.9724, 0.625], ["O", 0.1091, 0.7509, 0.3717], ["Al", 0.9731, 0.6743, 0.3235], ["O", 0.3216, 0.3223, 0.7346], ["Al", 0.33, 0.9046, 0.7546], ["La", 0.6688, 0.0734, 0.6175], ["O", 0.7867, 0.2835, 0.5586], ["La", 0.3516, 0.0938, 0.8644], ["N", 0.2737, 0.5339, 0.6536], ["O", 0.8014, 0.4521, 0.7753], ["La", 0.1374, 0.1046, 0.7591], ["La", 0.0639, 0.5437, 0.4239], ["O", 0.1442, 0.1092, 0.852], ["O", 0.7777, 0.6432, 0.8747], ["Al", 0.2102, 0.3833, 0.2602], ["La", 0.7214, 0.818, 0.5037], ["O", 0.9349, 0.489, 0.3329], ["O", 0.5366, 0.7144, 0.3193], ["O", 0.5045, 0.3847, 0.4313], ["O", 0.0058, 0.4628, 0.8796], ["O", 0.9112, 0.1883, 0.6475], ["N", 0.2263, 0.2301, 0.2475], ["N", 0.1007, 0.9481, 0.5551], ["Al", 0.0884, 0.0943, 0.5248], ["La", 0.7165, 0.4102, 0.6209], ["Al", 0.5563, 0.9173, 0.8334], ["La", 0.9022, 0.3275, 0.7306], ["O", 0.4843, 0.6224, 0.5071], ["O", 0.4195, 0.906, 0.3088], ["N", 0.9844, 0.5396, 0.6492], ["O", 0.0595, 0.2719, 0.7785], ["La", 0.0289, 0.3702, 0.5868], ["N", 0.3085, 0.6341, 0.4125], ["N", 0.6865, 0.8741, 0.6616], ["O", 0.0064, 0.0108, 0.3163], ["La", 0.2018, 0.6872, 0.8587], ["N", 0.5325, 0.3387, 0.8475], ["N", 0.1096, 0.7869, 0.2706], ["La", 0.883, 0.175, 0.459], ["La", 0.1623, 0.2067, 0.3581], ["O", 0.8762, 0.0864, 0.8837], ["La", 0.2839, 0.3858, 0.4864], ["N", 0.192, 0.2676, 0.561], ["N", 0.325, 0.562, 0.2339], ["O", 0.7054, 0.0653, 0.7991], ["N", 0.4142, 0.9994, 0.4586], ["La", 0.0341, 0.014, 0.2286], ["La", 0.5477, 0.3444, 0.7554], ["La", 0.2821, 0.6603, 0.3146], ["Al", 0.9142, 0.3175, 0.3204], ["La", 0.684, 0.8227, 0.7513], ["O", 0.0681, 0.3912, 0.492], ["N", 0.3916, 0.0694, 0.234], ["La", 0.5927, 0.0709, 0.2394], ["Al", 0.2856, 0.9478, 0.2883], ["O", 0.7609, 0.7932, 0.2385], ["La", 0.5468, 0.5733, 0.2526], ["O", 0.9151, 0.8778, 0.7713], ["O", 0.3863, 0.0885, 0.7685], ["N", 0.1223, 0.1366, 0.4526], ["O", 0.1018, 0.5563, 0.7689], ["Al", 0.3724, 0.2055, 0.2683], ["O", 0.1031, 0.8324, 0.8954], ["O", 0.5506, 0.4687, 0.6451], ["N", 0.7902, 0.6426, 0.3379], ["O", 0.3019, 0.4422, 0.3264], ["N", 0.2414, 0.7585, 0.5841], ["La", 0.784, 0.4433, 0.8683], ["La", 0.3082, 0.3241, 0.6425], ["N", 0.7007, 0.9101, 0.4207], ["La", 0.9165, 0.8835, 0.8659], ["N", 0.2413, 0.819, 0.6929], ["O", 0.1466, 0.071, 0.6676], ["La", 0.3599, 0.7772, 0.5054], ["O", 0.9785, 0.2753, 0.3782], ["O", 0.6412, 0.8176, 0.8477], ["La", 0.6714, 0.3961, 0.3575], ["O", 0.9036, 0.0492, 0.5364], ["O", 0.7255, 0.2065, 0.3117], ["N", 0.4413, 0.9316, 0.8806], ["O", 0.7829, 0.7293, 0.5803], ["O", 0.1822, 0.8396, 0.7993], ["O", 0.5896, 0.8887, 0.5542], ["O", 0.4383, 0.8336, 0.7789], ["O", 0.2988, 0.5234, 0.8498], ["La", 0.005, 0.7063, 0.5589], ["La", 0.5579, 0.0032, 0.3885], ["La", 0.7862, 0.8575, 0.3373], ["La", 0.5469, 0.2226, 0.4936], ["O", 0.5304, 0.3635, 0.2847], ["Al", 0.1982, 0.6622, 0.6483], ["H", 0.9001, 0.1662, 0.2385], ["H", 0.7433, 0.8603, 0.2201], ["H", 0.3052, 0.5903, 0.1983], ["H", 0.0975, 0.7587, 0.2317], ["H", 0.7979, 0.0593, 0.9074], ["H", 0.0851, 0.814, 0.9326], ["H", 0.783, 0.0887, 0.8237], ["H", 0.4773, 0.9471, 0.9184]]}, "structure_after_r2scan": {"lattice_angstrom": [[10.97, 0.0, 0.0], [-5.485, 9.5, 0.0], [0.0, 0.0, 25.329]], "sites_fractional": [["W", 0.1858, 0.6206, 0.0604], ["S", 0.8516, 0.2889, 0.9971], ["S", 0.8518, 0.2878, 0.1217], ["W", 0.353, 0.9562, 0.0609], ["S", 0.0192, 0.6208, 0.9991], ["S", 0.0192, 0.6218, 0.1222], ["W", 0.1886, 0.1235, 0.0614], ["S", 0.8545, 0.7902, 0.9978], ["S", 0.8548, 0.79, 0.1215], ["W", 0.3517, 0.4532, 0.0599], ["S", 0.0226, 0.1223, 0.9985], ["S", 0.0184, 0.1237, 0.1213], ["W", 0.5185, 0.7888, 0.0596], ["S", 0.1866, 0.4553, 0.9973], ["S", 0.1841, 0.4517, 0.1211], ["W", 0.5194, 0.29, 0.0603], ["S", 0.1892, 0.9589, 0.999], ["S", 0.1872, 0.9559, 0.1233], ["W", 0.6874, 0.6231, 0.0596], ["S", 0.3525, 0.2874, 0.9978], ["S", 0.3543, 0.2897, 0.1233], ["W", 0.8525, 0.9554, 0.0595], ["S", 0.519, 0.6215, 0.9979], ["S", 0.5189, 0.6216, 0.1212], ["W", 0.6861, 0.122, 0.059], ["S", 0.3505, 0.7881, 0.9986], ["S", 0.353, 0.7886, 0.1224], ["W", 0.8522, 0.4546, 0.0602], ["S", 0.5181, 0.1233, 0.9982], ["S", 0.5214, 0.1235, 0.1218], ["W", 0.0213, 0.7904, 0.0599], ["S", 0.6861, 0.4555, 0.998], ["S", 0.6866, 0.4568, 0.1223], ["W", 0.0186, 0.2892, 0.059], ["S", 0.6853, 0.9543, 0.9975], ["S", 0.6848, 0.955, 0.1214], ["O", 0.545, 0.594, 0.7701], ["O", 0.6965, 0.2694, 0.4331], ["La", 0.5434, 0.6868, 0.6111], ["O", 0.6894, 0.2764, 0.6834], ["O", 0.9987, 0.3084, 0.273], ["O", 0.2856, 0.1014, 0.3284], ["La", 0.0936, 0.3118, 0.8675], ["O", 0.7956, 0.0326, 0.2487], ["La", 0.5031, 0.634, 0.4059], ["La", 0.5351, 0.5772, 0.8614], ["La", 0.2932, 0.9971, 0.6169], ["La", 0.0188, 0.7017, 0.7353], ["N", 0.1007, 0.7461, 0.4754], ["O", 0.4848, 0.2263, 0.5877], ["La", 0.1756, 0.9519, 0.4283], ["La", 0.2959, 0.5238, 0.7467], ["La", 0.9338, 0.985, 0.6246], ["O", 0.1293, 0.7754, 0.3626], ["Al", 0.9752, 0.694, 0.3211], ["O", 0.3272, 0.3304, 0.7275], ["Al", 0.3408, 0.9212, 0.7528], ["La", 0.6804, 0.089, 0.6198], ["O", 0.7909, 0.2923, 0.5587], ["La", 0.3634, 0.1073, 0.8596], ["N", 0.2798, 0.5531, 0.6507], ["O", 0.8098, 0.4738, 0.7754], ["La", 0.1467, 0.1145, 0.756], ["La", 0.0566, 0.5657, 0.4225], ["O", 0.1507, 0.1139, 0.8516], ["O", 0.773, 0.6495, 0.8796], ["Al", 0.1781, 0.3817, 0.2566], ["La", 0.7309, 0.8544, 0.5036], ["O", 0.9446, 0.512, 0.3279], ["O", 0.5161, 0.7126, 0.3166], ["O", 0.5072, 0.4132, 0.43], ["O", 0.01, 0.4668, 0.8816], ["O", 0.917, 0.204, 0.6523], ["N", 0.2143, 0.2396, 0.2408], ["N", 0.1062, 0.9723, 0.5562], ["Al", 0.0993, 0.1211, 0.5246], ["La", 0.7309, 0.4342, 0.6195], ["Al", 0.568, 0.9339, 0.8326], ["La", 0.9024, 0.3354, 0.7331], ["O", 0.4908, 0.6498, 0.5081], ["O", 0.4162, 0.9253, 0.3088], ["N", 0.9938, 0.5627, 0.6497], ["O", 0.0659, 0.2797, 0.7776], ["La", 0.0482, 0.3911, 0.5938], ["N", 0.2972, 0.6338, 0.4138], ["N", 0.6903, 0.8868, 0.6584], ["O", 0.9984, 0.0183, 0.3219], ["La", 0.2072, 0.6917, 0.8546], ["N", 0.5378, 0.3503, 0.8466], ["N", 0.0939, 0.814, 0.2652], ["La", 0.8677, 0.2193, 0.4734], ["La", 0.1398, 0.2264, 0.3618], ["O", 0.8848, 0.0888, 0.8894], ["La", 0.2784, 0.416, 0.4849], ["N", 0.2012, 0.2964, 0.5606], ["N", 0.2834, 0.5636, 0.2296], ["O", 0.7194, 0.0887, 0.8007], ["N", 0.4111, 0.0233, 0.4553], ["La", 0.0303, 0.0121, 0.2354], ["La", 0.5581, 0.3643, 0.7514], ["La", 0.2775, 0.6714, 0.3175], ["Al", 0.9024, 0.3322, 0.3228], ["La", 0.685, 0.8316, 0.7478], ["O", 0.065, 0.4242, 0.496], ["N", 0.3793, 0.0812, 0.2333], ["La", 0.5846, 0.0897, 0.243], ["Al", 0.275, 0.9573, 0.2895], ["O", 0.7333, 0.7685, 0.233], ["La", 0.506, 0.5666, 0.251], ["O", 0.9194, 0.8857, 0.7675], ["O", 0.3977, 0.1059, 0.7657], ["N", 0.1387, 0.166, 0.4532], ["O", 0.1078, 0.5677, 0.7692], ["Al", 0.3579, 0.2166, 0.2685], ["O", 0.0788, 0.8023, 0.8955], ["O", 0.5717, 0.5003, 0.65], ["N", 0.8004, 0.6644, 0.3442], ["O", 0.2753, 0.4443, 0.3191], ["N", 0.2417, 0.7735, 0.5804], ["La", 0.789, 0.4548, 0.8668], ["La", 0.3362, 0.3219, 0.635], ["N", 0.6696, 0.9004, 0.4165], ["La", 0.9207, 0.8882, 0.8624], ["N", 0.2542, 0.8369, 0.6911], ["O", 0.1552, 0.0779, 0.6659], ["La", 0.365, 0.8017, 0.5022], ["O", 0.9573, 0.2926, 0.3836], ["O", 0.6534, 0.8337, 0.8451], ["La", 0.665, 0.4202, 0.359], ["O", 0.915, 0.0805, 0.5381], ["O", 0.714, 0.2307, 0.3144], ["N", 0.4511, 0.9408, 0.8816], ["O", 0.7875, 0.7483, 0.574], ["O", 0.1952, 0.8594, 0.7987], ["O", 0.5969, 0.9313, 0.5481], ["O", 0.4546, 0.8572, 0.7768], ["O", 0.3, 0.53, 0.8494], ["La", 0.0093, 0.7289, 0.5544], ["La", 0.5642, 0.0345, 0.3884], ["La", 0.7675, 0.8637, 0.3319], ["La", 0.5229, 0.2469, 0.4917], ["O", 0.5148, 0.3745, 0.2852], ["Al", 0.2073, 0.6823, 0.6461], ["H", 0.8635, 0.1322, 0.2564], ["H", 0.7254, 0.8478, 0.2203], ["H", 0.2534, 0.6066, 0.2005], ["H", 0.0876, 0.7798, 0.2273], ["H", 0.7921, 0.0485, 0.9047], ["H", 0.0306, 0.75, 0.9267], ["H", 0.797, 0.1041, 0.8239], ["H", 0.4861, 0.9505, 0.9195]]}, "definitions": "The barrier for holes is the channel's valence edge less the insulator's, and that for electrons is the insulator's conduction edge less the channel's. By our own rule, the glass's valence edge passes over one filled level for every 20 anions, which in oxides usually puts it 0.2 to 0.7 eV under the highest, and with nitrogen can put it further. Its conduction edge passes over up to as many empty levels that are spread over fewer than ten atoms.", "notes_on_the_results": {"why_null": "Most of this design's stacks have no gap, so charge can cross their interfaces and pin the line-up. The mean barriers are left null, as are those of each stack with no gap."}, "run_times": ["r²SCAN and HSE06 on the channel in our DFT code, 2 runs (3 to 12 atoms): 22 to 28 s each on 16 vCPUs (AMD EPYC, Intel Xeon).", "melt, quench and vibrations of the glass with PET-MAD, 6 runs (92 atoms): 1,746 to 2,002 s each on 4 vCPUs (AMD EPYC).", "r²SCAN relaxation of the glass in our DFT code, 6 runs (92 atoms): 247 to 709 s each on 16 vCPUs (AMD EPYC, Intel Xeon).", "levels of the glass in our DFT code, once with HSE06 and twice with dielectric-dependent PBE0, 6 runs (92 atoms): 242 to 425 s each on 16 vCPUs (AMD EPYC).", "melt and quench of the film with PET-MAD, 16 runs (115 atoms): 1,530 to 2,993 s each on 4 vCPUs (AMD EPYC).", "relaxation of the sheet on the film with PET-MAD and D3, 16 runs (151 atoms): 333 to 704 s each on 4 vCPUs (AMD EPYC).", "r²SCAN+rVV10 relaxation of the stack in our DFT code, 16 runs (151 atoms): 85 to 222 s each on 16 vCPUs (AMD EPYC)."]}